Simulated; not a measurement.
{"formula": "BaTi4S8", "space_group": "R-3m", "property": "relaxed structure and formation energy", "method": {"name": "r²SCAN", "program": "dft", "known_error": "On compounds other than oxides and halides in our tests, it missed measured formation enthalpies by 0.06 eV per atom and volumes by 1.6% on average. Its competing phases and elements may have used any of our builds. Put on one zero, their energies agreed within 0.13 meV per atom in nine of ten, but about one magnetic run in fifty ended in another state."}, "notes": ["A learned potential took the relaxation's first steps, and DFT finished it. No distortion of lower symmetry was looked for, except any that an order of spins or orbitals brings, so the crystal may be unstable against one.", "The hull is built from a list of measured and predicted phases of these elements, in the same method. Most of those were relaxed by a learned potential and then loosely by DFT, which in a few left the potential's cell as it was.", "In our tests the cohesive energies of 22 transition metals missed by 0.4 eV per atom on average, and a compound carries its elements' errors in proportion.", "The states at the Fermi level are averaged over about 0.1 eV.", "A label such as Ti1 counts that element's sites, in the structure's order.", "The formation energy is relative to bcc Ba, ω-Ti (lower in r²SCAN than its usual form) and orthorhombic S₈.", "Our list of phases has no other structure of this formula, so none was compared."], "caution": "Some of these results are doubtful; see the notes after them.", "values": {"formation_energy_eV_per_atom": -1.74, "energy_above_hull_meV_per_atom": 0, "cohesive_energy_eV_per_atom": 5.16, "band_gap_eV": 0.0, "states_at_fermi_level_per_eV_per_atom": 0.46, "unenhanced_sommerfeld_coefficient_mJ_per_K2_per_mol_of_atoms": 1.09, "density_g_per_cm3": 3.1, "volume_Å3_per_atom": 24.08, "magnetic_order": "ferromagnetic", "kind_of_order_is_decided_in_this_method": false, "net_moment_μB_per_formula_unit": 0.55, "dimensions_of_bonding": 3, "is_polar": false, "nearest_neighbours_Å": {"Ti–S": 2.43, "Ba–S": 3.12}, "neighbours": {"Ba": "6 S at 3.12 Å", "Ti1": "6 S at 2.43 Å [TiS₆ octahedron]", "Ti2": "6 S (2 at 2.44 and 4 at 2.45 Å) [TiS₆ octahedron]", "S1": "3 Ti at 2.44 Å", "S2": "3 Ti (1 at 2.43 and 2 at 2.45 Å) and 1 Ba at 3.12 Å"}, "shortest_distances_of_other_pairs_Å": {"Ti–Ti": 3.44}, "lowest_mixture_of_other_formulas": [{"formula": "BaTi8S16", "space_group": "P-3m1", "share_of_atoms": 0.385, "formation_energy_eV_per_atom": -1.627, "structure_is_by_analogy": true}, {"formula": "Ti2S3", "space_group": "Cc", "share_of_atoms": 0.308, "formation_energy_eV_per_atom": -1.641, "structure_is_by_analogy": true}, {"formula": "BaTiS3", "space_group": "Cc", "share_of_atoms": 0.308, "formation_energy_eV_per_atom": -1.951, "structure_is_from": "Alexandria"}], "energy_above_that_mixture_meV_per_atom": -10}, "structure": {"cell": {"a": 6.887, "c": 22.863}, "sites": [["Ba", "3a", 0, 0, 0], ["Ti", "3b", 0, 0, 0.5], ["Ti", "9d", 0.5, 0, 0.5], ["S", "6c", 0, 0, 0.2283], ["S", "18h", 0.1651, 0.8349, 0.5624]], "relaxed_in": "r²SCAN", "before_relaxation": {"source": "a calculated one from the Alexandria database", "space_group": "R-3m", "cell": {"a": 6.872, "c": 23.046}, "sites": [["Ba", "3a", 0, 0, 0], ["Ti", "3b", 0, 0, 0.5], ["Ti", "9d", 0.5, 0, 0.5], ["S", "6c", 0, 0, 0.2284], ["S", "18h", 0.1648, 0.8352, 0.5626]]}}, "notes_on_the_results": {"notes": ["Another state ties with parallel spins, which are shown by convention.", "Through its 6 S, Ba shares edges with 6 Ti, and corners with 6 Ti. Through its 6 S, Ti1 shares edges with 6 Ti, and corners with 6 Ba. Through its 6 S, Ti2 shares edges with 2 Ba and 6 Ti.", "The relaxed crystal is itself among the listed phases, one built by analogy with a form of CaTi₄S₈.", "The magnetic order is undecided, since the lowest states are too close to rank with confidence. DFT often gives a metal weak moments that the real one lacks, so this one's may not be real."]}, "run_times": {"relaxation_and_ground_state": ["The learned potential PET-MAD, first guess at the structure, which DFT may not use (13 atoms): 12 s on 4 vCPUs (AMD EPYC).", "r²SCAN single point, 3 runs (13 atoms): from 10 s (36 k-points, spin-polarised) to 13 s (108 k-points, spin-polarised, light settings) on 4 vCPUs (AMD EPYC), summing to 34 s.", "r²SCAN single point, 11 runs: from 8 s (13 atoms, 196 k-points, spin-polarised, light settings) to 42 s (26 atoms, 100 k-points, spin-polarised, light settings) on 16 vCPUs (AMD EPYC), summing to 3.2 min.", "r²SCAN relaxation, 2 runs (13 atoms, 196 k-points, spin-polarised, 4 steps): 14 to 15 s each on 16 vCPUs (AMD EPYC).", "r²SCAN single point with band energies (13 atoms, 400 k-points, bands at 90 k-points, spin-polarised): 23 s on 16 vCPUs (AMD EPYC).", "Together these used 68 vCPU-minutes."]}}